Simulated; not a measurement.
{"formula": "Y4HfAs5", "space_group": "I4/m", "property": "optical response and colour of a metal", "method": {"name": "r²SCAN", "program": "dft", "known_error": "In our tests on 21 metals, its reflectance near 633 nm missed the measured one by 4 percentage points in the median, but by 19 to 28 in copper, TiN and AuAl₂, and in an earlier test by 38 in VN."}, "notes": ["The spectrum is that of independent particles, without local fields or spin–orbit coupling. The free electrons' damping isn't calculated, but taken as 0.1 eV. The transitions between bands are smeared by 0.1 eV, and their lifetimes, which would smooth peaks and dips, are left out.", "A reflectance is a flat surface's at normal incidence, and the colour is that of its mirror reflection in daylight. They and ε are means over polarisations. The film is free-standing and has that mean ε, and the sunlight is AM1.5G. The sphere is far smaller than the wavelength, and a value for a range is a mean over photon energy.", "The lowest plasmon is taken as the first energy at which ε₁ rises through zero with an ε₂ under 2, or under 5 if that zero is sharp. The strongest peak of energy loss can lie far higher."], "values": {"unscreened_plasma_energy_of_free_electrons_eV": 3.44, "polarisation_of_plasmon_and_onset": "none, as they are those of the mean ε", "lowest_plasmon_eV": 0.94, "interband_onset_eV": null, "width_of_clear_window_above_plasmon_eV": 0.0, "reflectance_percent": {"450 nm": 38, "550 nm": 39, "633 nm": 36, "650 nm": 36}, "permittivity_at_633_nm": {"ε1": 11, "ε2": 9.0}, "interband_ε2": {"0.5 eV": 6.2, "0.75 eV": 2.3, "1 eV": 2.7, "1.25 eV": 4.7, "1.5 eV": 6.3, "2 eV": 9.2, "3 eV": 11, "5 eV": 9.0}, "colour_CIELAB": {"L*": 68, "a*": -2, "b*": 0, "C*": 2}, "sunlight_absorbed_by_an_opaque_piece_percent": 62, "daylight_through_a_10_nm_film_percent": 36, "width_of_hyperbolic_range_eV": 0.0, "absorption_of_a_small_sphere_in_water_um2_per_um3": {"400 to 700 nm": 11, "700 to 1350 nm": 6.3}, "mean_interband_ε2_from_800_to_2500_nm": 3.9}, "structure": {"cell": {"a": 9.046, "c": 5.729}, "sites": [["Y", "8h", 0.1993, 0.4033, 0], ["Hf", "2a", 0, 0, 0], ["As", "2b", 0, 0, 0.5], ["As", "8h", 0.0969, 0.711, 0]], "relaxed_in": "r²SCAN", "starting_structure": "a calculated one from the Alexandria database"}, "ground_state": {"method": "r²SCAN", "program": "dft", "energy_above_hull_meV_per_atom": 14, "magnetic_order": "none"}, "notes_on_the_results": {"notes": ["The free electrons' plasma energy is 3.44 eV (3.4 across c and 3.5 along c). With the transitions between bands, the lowest plasmon lies at 0.94 eV, where the mean ε₁ rises through zero and ε₂, with the free electrons' part, is 3.7. With such a loss a zero counts only if its width is under a fifth of its energy, and this one's width is 0.19 eV, which depends on the assumed damping. By axis, the lowest plasmons are: none under 8 eV (a zero at 0.96 eV is too damped) across c and 0.91 eV along c.", "Up to 8 eV, the mean ε₂ of the transitions between bands has a local peak of 11 at 3.0 eV. It is already over 1 at 0.3 eV, the lowest energy that is looked at, so no onset is given. It is over 1 at the plasmon, so no clear window, in which it would stay under 1, opens there.", "Between 0.5 and 5 eV, a small sphere of it in water absorbs with its most prominent peak at 0.86 eV, where its cross-section for each volume is 23 μm² per μm³ and ε is −2.4 + 3.1i for the polarisation that absorbs most. By 5 eV that cross-section has risen further, to 45. The sphere's plasmon needs ε₁ near −3.5 and a small ε₂.", "From 5.83 eV to 5.99 eV, ε₁ is negative for one polarisation and positive for another. But to count as hyperbolic it has to be larger in size than ε₂ in both, and no such range is 0.05 eV wide. Within that stretch it comes nearest at 5.90 eV, where ε is 0.33 + 8.7i across c and −0.37 + 9.2i along c."]}, "run_times": {"this_property": ["r²SCAN single point with independent-particle optics (10 atoms, 256 k-points, 128-point k-mesh for the optics, 166 bands, k·p interpolation between the k-points): 1.7 min on 4 vCPUs (AMD EPYC)."]}}